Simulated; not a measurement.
{"formula": "Ca2MgCu3Sn4", "space_group": "P-4m2", "property": "relaxed structure and formation energy", "method": {"name": "r²SCAN", "program": "dft", "known_error": "On alloys and other crystals with few anions or none in our tests, it missed measured formation enthalpies by 0.05 eV per atom and volumes by 1.5% on average. Its competing phases and elements may have used any of our builds. Put on one zero, their energies agreed within 0.13 meV per atom in nine of ten, but about one magnetic run in fifty ended in another state."}, "notes": ["A learned potential took the relaxation's first steps, and DFT finished it. No distortion of lower symmetry was looked for, except any that an order of spins or orbitals brings, so the crystal may be unstable against one.", "The values with spin–orbit coupling rest on a further run, with no atom moved. All the others leave it out.", "The hull is built from a list of measured and predicted phases of these elements, in the same method. Most of those were relaxed by a learned potential and then loosely by DFT, which in a few left the potential's cell as it was.", "In our tests the cohesive energies of 22 transition metals missed by 0.4 eV per atom on average, and a compound carries its elements' errors in proportion.", "The states at the Fermi level are averaged over about 0.1 eV.", "A label such as Cu1 counts that element's sites, in the structure's order.", "The formation energy is relative to fcc Ca, hcp Mg, fcc Cu and grey Sn.", "Our list of phases has no other structure of this formula, so none was compared.", "r²SCAN puts grey tin, the reference for Sn, about 0.1 eV per atom too far below white tin, the metal (against the real difference in Mehl et al., arXiv:2010.07168). So a metal's formation energy can be about 0.1 eV too high for each Sn atom, as our fit to measured intermetallics also finds, with a wide scatter. That changes its energy above the hull only where elemental Sn is a competing phase."], "values": {"formation_energy_eV_per_atom": -0.333, "energy_above_hull_meV_per_atom": 50, "cohesive_energy_eV_per_atom": 3.39, "band_gap_eV": 0.0, "states_at_fermi_level_per_eV_per_atom": 0.38, "unenhanced_sommerfeld_coefficient_mJ_per_K2_per_mol_of_atoms": 0.9, "density_g_per_cm3": 5.8, "volume_Å3_per_atom": 22.04, "magnetic_order": "none", "formation_energy_with_spin_orbit_eV_per_atom": -0.334, "band_gap_with_spin_orbit_eV": 0.0, "states_at_fermi_level_with_spin_orbit_per_eV_per_atom": 0.38, "dimensions_of_bonding": 3, "is_polar": false, "nearest_neighbours_Å": {"Cu–Sn": 2.54, "Mg–Sn": 2.77, "Ca–Cu": 3.32}, "neighbours": {"Ca": "6 Cu (4 at 3.32 and 2 at 3.69 Å), 8 Sn (4 at 3.33 and 4 at 3.58 Å) and 2 Mg at 3.69 Å", "Mg": "4 Sn at 2.77 Å, 4 Cu at 3.07 Å and 4 Ca at 3.69 Å", "Cu1": "4 Sn at 2.77 Å, 4 Mg at 3.07 Å and 4 Ca at 3.69 Å", "Cu2": "5 Sn (1 at 2.54 and 4 at 2.69 Å) and 4 Ca at 3.32 Å", "Sn1 and Sn2": "4 Cu at 2.69 Å, 4 Sn at 3.07 Å and 4 Ca at 3.58 Å [distorted cuboctahedron]", "Sn3": "3 Cu (1 at 2.54 and 2 at 2.77 Å), 2 Mg at 2.77 Å and 4 Ca at 3.33 Å"}, "lowest_mixture_of_other_formulas": [{"formula": "MgCu4Sn", "space_group": "F-43m", "share_of_atoms": 0.425, "formation_energy_eV_per_atom": -0.118, "structure_is_from": "the Materials Project"}, {"formula": "CaSn2", "space_group": "R-3m", "share_of_atoms": 0.362, "formation_energy_eV_per_atom": -0.548, "structure_is_by_analogy": true}, {"formula": "Ca6Cu2Sn7", "space_group": "C2/m", "share_of_atoms": 0.125, "formation_energy_eV_per_atom": -0.617, "structure_is_from": "the Materials Project"}, {"formula": "CaMgSn", "space_group": "Pnma", "share_of_atoms": 0.087, "formation_energy_eV_per_atom": -0.65, "structure_is_from": "the Materials Project"}], "energy_above_that_mixture_meV_per_atom": 50}, "structure": {"cell": {"a": 4.346, "c": 11.666}, "sites": [["Ca", "2g", 0, 0.5, 0.256], ["Mg", "1a", 0, 0, 0], ["Cu", "1b", 0.5, 0.5, 0], ["Cu", "2g", 0, 0.5, 0.6353], ["Sn", "1c", 0.5, 0.5, 0.5], ["Sn", "1d", 0, 0, 0.5], ["Sn", "2g", 0, 0.5, 0.853]], "relaxed_in": "r²SCAN", "before_relaxation": {"source": "a calculated one from the Alexandria database", "space_group": "P-4m2", "cell": {"a": 4.431, "c": 11.568}, "sites": [["Ca", "2g", 0, 0.5, 0.2546], ["Mg", "1a", 0, 0, 0], ["Cu", "1b", 0.5, 0.5, 0], ["Cu", "2g", 0, 0.5, 0.6338], ["Sn", "1c", 0.5, 0.5, 0.5], ["Sn", "1d", 0, 0, 0.5], ["Sn", "2g", 0, 0.5, 0.8537]]}}, "notes_on_the_results": {"notes": ["No lower state came from starting with parallel spins."]}, "run_times": {"relaxation_and_ground_state": ["The learned potential PET-MAD, first guess at the structure, which DFT may not use (10 atoms): 12 s on 4 vCPUs (AMD EPYC).", "r²SCAN single point, 5 runs (10 atoms): from 13 s (144 k-points, light settings) to 30 s (384 k-points) on 4 vCPUs (AMD EPYC), summing to 1.8 min.", "r²SCAN relaxation (10 atoms, 196 k-points, 5 steps): 12 s on 16 vCPUs (AMD EPYC).", "r²SCAN single point with band energies (10 atoms, 196 k-points, bands at 121 k-points): 16 s on 16 vCPUs (AMD EPYC).", "r²SCAN single point with density of states (10 atoms, 147 k-points, 1,176-point k-mesh for the density of states): 15 s on 16 vCPUs (AMD EPYC).", "r²SCAN+SOC single point with density of states (10 atoms, 147 k-points, 1,176-point k-mesh for the density of states): 41 s on 16 vCPUs (AMD EPYC).", "Together these used 30 vCPU-minutes."]}}